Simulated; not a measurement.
{"formula": "InP", "space_group": "F-43m", "property": "the optical frequencies, with the atoms that move in each", "method": {"name": "lattice dynamics at Γ, starting from the crystal as relaxed in r²SCANh", "program": "our DFT code", "run_in": "r²SCANh", "as_run": ["Our DFT code calculated the vibrations at Γ by perturbation theory in r²SCANh, for the relaxed crystal."], "in_general": "The harmonic frequencies at the zone centre of the primitive cell are calculated in the ground state's own method and magnetic order, for a metal or an insulator. They leave out the longitudinal shift, anharmonicity and the rest of the zone, so they can't show that a crystal is stable. Against 15 or more crystals' measurements, r²SCAN's and HSE06's highest frequency was typically 2 or 3% off, more if soft. Our DFT code gives the force constants, or VASP the forces on displaced atoms, from which our own scripts take them. The scripts impose the crystal's symmetry and the acoustic sum rule, and find the modes."}, "notes": ["Our DFT code calculated the vibrations at Γ by perturbation theory in r²SCANh, for the relaxed crystal."], "structure": {"cell": {"a": 5.893}, "sites": [["In", "4a", 0, 0, 0], ["P", "4c", 0.25, 0.25, 0.25]], "relaxed_in": "r²SCANh", "starting_structure": "a measured one from the Crystallography Open Database"}, "values": {"lowest_optical_vibration_at_Γ_in_cm⁻¹": 300, "highest_vibration_at_Γ_without_the_longitudinal_shift_in_cm⁻¹": 300}, "notes_on_the_results": {"notes": ["Optical vibrations at Γ in cm⁻¹: 300 (×3). Its kinetic energy is 79% P and 21% In. In a polar crystal these are the transverse frequencies.", "Each element's frequency in cm⁻¹, if one of its atoms moved in every primitive cell, all in step, with the other atoms held, as a root mean square over sites and directions: In 138 and P 267. The root mean square of all the frequencies at Γ, with the three acoustic ones as zero, is 212 cm⁻¹."]}, "run_times": {"this_calculation": ["Our DFT code, r²SCANh DFPT Γ-point phonons with their ground state (2 atoms, 432 k-points): 41 s on 16 vCPUs (Intel Xeon)."]}}